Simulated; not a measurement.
{"formula": "CaW(PO4)2", "space_group": "C2/m", "property": "relaxed structure and formation energy", "method": {"name": "r²SCAN+U (U = 3 eV on W)", "program": "dft", "known_error": "On oxides and halides with a U in our tests, it missed measured formation enthalpies by 0.03 eV per atom and volumes by 1% on average. Its competing phases and elements may have used any of our builds. Put on one zero, their energies agreed within 0.13 meV per atom in nine of ten, but about one magnetic run in fifty ended in another state."}, "notes": ["The values with spin–orbit coupling rest on a further run, with no atom moved and the spins started along c. All the others leave it out.", "The hull is built from a list of measured and predicted phases of these elements, in the same method. Most of those were relaxed by a learned potential and then loosely by DFT, which in a few left the potential's cell as it was.", "The energies of the metals with a U, and of O₂, F₂ and Cl₂, each have a shift that is fitted to measured formation enthalpies.", "A label such as O1 counts that element's sites, in the structure's order.", "Through its 6 O, Ca shares edges with 2 W, and corners with 6 P. Through its 6 O, W shares edges with 2 Ca, and corners with 6 P. Through its 4 O, P shares corners with 3 Ca and 3 W.", "The formation energy is relative to fcc Ca, W's fitted energy, black P (measured enthalpies usually start from red P or else from white P, which lies higher) and O₂'s fitted energy.", "Our list of phases has no other structure of this formula, so none was compared.", "Its gap is called direct or indirect in the zone of the magnetic cell, which is twice as large as the crystal's primitive cell and folds its bands.", "The formation energy isn't corrected for spin–orbit coupling.", "The gap in r²SCAN+U may be too narrow, but a U on Mo or W can also open a gap in a crystal that is really a metal.", "The magnetic orders were compared without spin–orbit coupling, which is strong on W, and can change which is lowest.", "r²SCAN+U can choose the wrong magnetic order, or give one to a crystal that really has none."], "caution": "Some of these results are doubtful; see the notes after them.", "values": {"formation_energy_eV_per_atom": -2.644, "energy_above_hull_meV_per_atom": 5, "band_gap_eV": 2.07, "gap_is_direct": true, "least_direct_gap_eV": 2.07, "density_g_per_cm3": 4.54, "volume_Å3_per_atom": 12.61, "magnetic_order": "antiferromagnetic", "kind_of_order_is_decided_in_this_method": true, "net_moment_μB_per_formula_unit": 0.0, "band_gap_with_spin_orbit_eV": 2.1, "dimensions_of_bonding": 3, "is_polar": false, "nearest_neighbours_Å": {"P–O": 1.5, "W–O": 1.97, "Ca–O": 2.33}, "neighbours": {"Ca": "6 O (2 at 2.33 and 4 at 2.47 Å) [4 more O at 3.23 Å]", "W": "6 O (2 at 1.97 and 4 at 2.08 Å) [WO₆ octahedron, angles 84 to 96°]", "P": "4 O (1 at 1.50, 1 at 1.55 and 2 at 1.56 Å)", "O1": "1 P at 1.55 Å and 1 W at 1.97 Å (P–O–W 138°)", "O2": "1 P at 1.50 Å and 1 Ca at 2.33 Å", "O3": "1 P at 1.56 Å, 1 W at 2.08 Å (P–O–W 132°) and 1 Ca at 2.47 Å"}, "shortest_distances_of_other_pairs_Å": {"Ca–W": 3.56}, "lowest_mixture_of_other_formulas": [{"formula": "Ca2P2O7", "space_group": "P4_1", "share_of_atoms": 0.458, "formation_energy_eV_per_atom": -3.098}, {"formula": "WO(PO4)", "space_group": "P2_12_12_1", "share_of_atoms": 0.389, "formation_energy_eV_per_atom": -2.329, "structure_is_from": "the Materials Project"}, {"formula": "WP2O7", "space_group": "P2_1", "share_of_atoms": 0.139, "formation_energy_eV_per_atom": -2.334, "structure_is_from": "the Materials Project"}, {"formula": "W", "share_of_atoms": 0.014}], "energy_above_that_mixture_meV_per_atom": 5}, "structure": {"cell": {"a": 7.986, "b": 5.323, "c": 7.121, "beta": 91.7}, "sites": [["Ca", "2a", 0, 0, 0], ["W", "2c", 0, 0, 0.5], ["P", "4i", 0.3624, 0, 0.731], ["O", "4i", 0.2431, 0, 0.5558], ["O", "4i", 0.2803, 0, 0.917], ["O", "8j", 0.0273, 0.2601, 0.2859]], "relaxed_in": "r²SCAN+U (U = 3 eV on W)", "before_relaxation": {"source": "a guess, made by putting other elements into a known structure and scaling its cell", "space_group": "C2/m", "cell": {"a": 7.897, "b": 5.227, "c": 7.075, "beta": 92.18}, "sites": [["Ca", "2a", 0, 0, 0], ["W", "2c", 0, 0, 0.5], ["P", "4i", 0.3618, 0, 0.723], ["O", "4i", 0.2337, 0, 0.5499], ["O", "4i", 0.2856, 0, 0.9151], ["O", "8j", 0.0276, 0.2548, 0.296]]}}, "notes_on_the_results": {"notes": ["DFT reaches this structure both by itself and after a learned potential has taken the relaxation's first steps. No distortion of lower symmetry was looked for, except any that an order of spins or orbitals brings, so the crystal may be unstable against one.", "The lowest calculated mixture of competing phases rests on the fitted energy of W, with which that metal's compounds are usually off by 0.1 eV for each of its atoms, and seldom by over 0.3. Alloys and other metal-rich compounds of W are left out in r²SCAN+U, and one of them might lower the mixture.", "Occupations of the d shells' natural orbitals, out of 1 for each spin, with U = 3 eV on W: W, majority 0.99, 0.98, 0.32, 0.29, 0.22 and minority 0.30, 0.28, 0.18, 0.14, 0.11.", "The electrons with a U may settle in several states, and this is the lowest that a search found in this cell."]}, "run_times": {"relaxation_and_ground_state": ["The learned potential PET-MAD, first guess at the structure, which DFT may not use (12 atoms): 19 s on 4 vCPUs (AMD EPYC).", "r²SCAN+U single point, 11 runs: from 10 s (12 atoms, 60 k-points, light settings) to 20 s (12 atoms, 60 k-points, spin-polarised) on 4 vCPUs (AMD EPYC), summing to 2.9 min.", "r²SCAN+U single point, 9 runs (spin-polarised): from 7 s (24 atoms, 36 k-points, light settings) to 50 s (24 atoms, 144 k-points) on 16 vCPUs (AMD EPYC), summing to 2.4 min.", "r²SCAN+U search for the lowest filling of the orbitals, 3 runs (spin-polarised, light settings): from 13 s (24 atoms, 12 k-points) to 56 s (12 atoms, 18 k-points) on 4 vCPUs (AMD EPYC), summing to 1.9 min.", "r²SCAN+U relaxation, 3 runs (12 atoms, spin-polarised): from 13 s (48 k-points, 6 steps) to 16 s (60 k-points, 2 steps) on 16 vCPUs (AMD EPYC), summing to 45 s.", "r²SCAN+U single point with band energies, 4 runs (24 atoms, spin-polarised): from 14 s (24 k-points, bands at 14 k-points) to 51 s (144 k-points, bands at 148 k-points) on 16 vCPUs (AMD EPYC), summing to 2.0 min.", "r²SCAN+U+SOC single point with band energies (24 atoms, 24 k-points, bands at 14 k-points): 2.3 min on 16 vCPUs (AMD EPYC).", "Together these used 2.3 vCPU-hours."]}}